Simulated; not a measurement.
{"formula": "Sr2PdZn2", "space_group": "Amm2", "property": "electric field gradients and quadrupole couplings", "method": {"name": "r²SCAN", "program": "our DFT code", "known_error": "In our tests on 74 crystals, 83 quadrupole couplings of various elements lay typically 10% from the measured ones, and within 25% four times in five, though small ones can be far off."}, "notes": ["The gradients are for atoms at rest. Vzz is the tensor's principal value of largest size. A coupling is the size of eQVzz/h, for the isotope's tabulated quadrupole moment Q (Stone, IAEA, INDC(NDS)-0833, 2021). A site's number counts its element's sites in the structure's order.", "The gradient at Pd is what is left of large parts that cancel. In our repeats of gradients over 0.3 × 10²¹ V/m² that passed our other checks, our DFT code's and VASP's sizes differed by over a quarter at 3 of 36 sites of Pd and 12 of 55 of Pt."], "caution": "Some of these results are doubtful; see the notes after them.", "values": {"sites": {"Sr1": {"Vzz_1e21_V_per_m2": 6.82, "asymmetry": 0.26, "isotope": "87Sr", "quadrupole_coupling_size_MHz": 50.3, "highest_NQR_line_MHz": 8.33}, "Sr2": {"Vzz_1e21_V_per_m2": 4.82, "asymmetry": 0.39, "isotope": "87Sr", "quadrupole_coupling_size_MHz": 35.5, "highest_NQR_line_MHz": 5.85}, "Pd": {"Vzz_1e21_V_per_m2": 7.07, "asymmetry": 0.86, "isotope": "105Pd", "quadrupole_coupling_size_MHz": 113, "highest_NQR_line_MHz": 30.5}, "Zn1": {"Vzz_1e21_V_per_m2": -5.16, "asymmetry": 0.02, "Vzz_axis": "along c (along its bonds to Pd and Zn)", "isotope": "67Zn", "quadrupole_coupling_size_MHz": 15.2, "highest_NQR_line_MHz": 4.56}, "Zn2": {"Vzz_1e21_V_per_m2": 5.11, "asymmetry": 0.19, "Vzz_axis": "along a", "isotope": "67Zn", "quadrupole_coupling_size_MHz": 15.1, "highest_NQR_line_MHz": 4.49}}}, "structure": {"cell": {"a": 4.328, "b": 4.283, "c": 13.978}, "sites": [["Sr", "2a", 0, 0, 0], ["Sr", "2a", 0, 0, 0.2581], ["Pd", "2b", 0.5, 0, 0.4338], ["Zn", "2b", 0.5, 0, 0.6251], ["Zn", "2b", 0.5, 0, 0.8246]], "relaxed_in": "r²SCAN", "starting_structure": "a calculated one from the Alexandria database"}, "ground_state": {"method": "r²SCAN", "program": "our DFT code", "energy_above_hull_meV_per_atom": 50, "magnetic_order": "none"}, "notes_on_the_results": {"notes": ["At Sr1, Sr2 and Pd, a coarser mesh of k-points may change the gradient by up to a quarter, or by 0.04 × 10²¹ V/m² where it is small.", "Where the asymmetry is near 1, Vzz's sign and axis say little.", "The remaining notes are on the crystal's structure and ground state.", "Another structure of this formula, one from Alexandria in space group C2/m, lies 41 meV per atom below the crystal."]}, "run_times": {"this_property": ["Our DFT code, r²SCAN single point with electric field gradients (5 atoms, 3,234 k-points): 41 s on 16 vCPUs (Intel Xeon).", "Our DFT code, r²SCAN single point with electric field gradients (5 atoms, 1,500 k-points): 88 s on 4 vCPUs (Intel Xeon).", "Together these used 17 vCPU-minutes."]}}